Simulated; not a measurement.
{"formula": "HgMnS2", "space_group": "R-3m", "property": "magnetocrystalline anisotropy and orbital moments", "method": {"name": "r²SCAN with spin–orbit coupling, in the projected form, by second variation", "program": "dft", "known_error": "On insulators with first-row d³ or high-spin d⁵ ions in our tests, it missed the measured anisotropy by up to 0.35 meV per magnetic atom. On eight of those in the DFT code, second variation missed by up to 0.13 meV, which was half of that crystal's measured value, and gave the wrong sign for one with a tiny anisotropy. r²SCAN has no unique form for spins that can tilt. On 60 random magnets with small cells, in the DFT code but with older PAW data and coarser k-meshes, the spin–orbit part in its multicollinear form, which we trust less, differed from the projected form's by a median of 21%, and had the other sign for 6. In the projected form, second variation came within 10% of self-consistent runs for 56 of the 58 of those that had both."}, "notes": ["With so heavy an element, second variation can be a third off a self-consistent result.", "The anisotropy is for 0 K, and includes the dipolar energy. We haven't tested the orbital moments against measurements.", "The remaining notes are on the crystal's structure and ground state.", "r²SCAN can choose the wrong magnetic order, or give one to a crystal that really has none."], "caution": "Some of these results are doubtful; see the notes after them.", "values": {"anisotropy_constant_MJ_per_m3": -0.032, "anisotropy_energy_meV_per_magnetic_atom": -0.017, "easy_plane_at_right_angles_to": "c", "direction_is_clear_of_the_known_error": false, "orbital_moments_μB": {"spins along c": {"Mn": 0.005}, "spins along a": {"Mn": 0.002}}}, "structure": {"cell": {"a": 3.362, "c": 27.114}, "sites": [["Hg", "3a", 0, 0, 0], ["Mn", "3b", 0, 0, 0.5], ["S", "6c", 0, 0, 0.1181]], "relaxed_in": "r²SCAN", "starting_structure": "a calculated one from the Alexandria database"}, "ground_state": {"method": "r²SCAN", "program": "dft", "energy_above_hull_meV_per_atom": 102, "magnetic_order": "antiferromagnetic"}, "notes_on_the_results": {"notes": ["In the calculated order, spins are parallel out to 8.90 Å, and opposed in all of the Mn–Mn pairs at 9.24 Å and in all at 9.84 Å. The real crystal's pattern can be another.", "Spin–orbit coupling is added to the collinear state by second variation. In r²SCAN the spin moments within atomic spheres are Mn ±3.09, S ±0.09 μB. Without spin–orbit coupling, and on a rough k-mesh, the gap is about 0.2 eV.", "The spins come out lying in the plane at right angles to c. Along c they cost 0.0175 meV per magnetic atom more, so K = −0.0317 MJ/m³, to within about 0.0006 from the k-points and their smearing. K is less than semilocal functionals usually miss by in an insulator, so which direction is easier isn't settled.", "In meV per magnetic atom, the energy along a less that along c is made of +0.096 from spin–orbit coupling in second variation and −0.114 from the dipolar fields between the atoms (without a sample's shape). Half the change in each element's spin–orbit energy is Hg +0.033, Mn +0.056, S +0.009. That splits what two elements cause together equally between them, and would add up to the first part if second order were exact.", "Orbital moments are means over a site's atoms, projected on orthogonalised (Löwdin) atomic orbitals, in second variation, and positive where parallel to the atom's spin.", "The dipolar part is summed over the spin density of the run without spin–orbit coupling. It leaves out each atom's field on itself, taking an atom to be all the points that lie nearest to it. With touching spheres as the atoms, it would be −0.112 meV per magnetic atom, in place of −0.114.", "In its projected form, r²SCAN sees the spin density only along the direction that is being tested, so a tilt of the spins away from that direction has no exchange field.", "The finest k-mesh has 800 points, with a smearing of 0.05 eV. The directions are compared by their free energies at that smearing. The PAW data and the cutoff, of 528 eV, are the defaults of the DFT code.", "The remaining notes are on the crystal's structure and ground state.", "Another structure of this formula, one from the Materials Project in space group R3m, lies 66 meV per atom below the crystal.", "Calculated moments can open a gap as narrow as this crystal's in one that is really a metal, as r²SCAN's do in TaSe₂, though a real gap may also be wider."]}, "run_times": {"this_property": ["r²SCAN single point (8 atoms, 100 k-points, spin-polarised): 12 s on 4 vCPUs (Intel Xeon).", "NumPy and SciPy, dipolar sum over the spin density: 5 s on 4 vCPUs (Intel Xeon).", "r²SCAN single point with force-theorem magnetic anisotropy, continued from the converged state, 2 runs (8 atoms, 100 k-points, spin-polarised): 34 s and 98 s (800-point k-mesh for the non-self-consistent bands) on 4 vCPUs (Intel Xeon).", "Together these used 9.9 vCPU-minutes."]}}